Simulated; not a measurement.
{"formula": "Cr2NiRu", "space_group": "I4/mmm", "property": "Mössbauer parameters", "of": {"nucleus": "99Ru"}, "method": {"name": "r²SCAN", "program": "dft", "known_error": "In our tests its isomer shifts missed 11 measured ones by 0.06 mm/s on average, of a range of 1.9."}, "notes": ["The parameters are for atoms at rest. Velocities are for the γ ray of 89.4 keV. The coupling is eQVzz, for the excited level's tabulated quadrupole moment Q of +231 mb (Stone, IAEA, INDC(NDS)-0833, 2021).", "The hyperfine field rests on the calculated magnetic order, leaves out its orbital and dipolar parts, which can be as large, and isn't given as a value. In our tests on two oxides, with parallel spins, it was 0.9 and 2.9 times the measured one.", "The isomer shift is against Ru metal, from the density at the nucleus by a straight line that is fitted to the measured shifts of 11 sites. Four of those are complex ions, which we calculated in salts of our own choice. We haven't compared this nucleus's calculated couplings with measured ones.", "The gradients are those of the magnetic state, whose order, uneven filling of the orbitals or slight distortion can give a site a gradient or an asymmetry that the structure's symmetry forbids.", "The remaining notes are on the crystal's structure and ground state.", "r²SCAN puts the magnetic metals Cr, Fe and Co too low in energy beside many of their compounds, so one that has been made can seem unstable, most of all where that element is among its competing phases.", "r²SCAN can give a metal moments that are too large, or that the real one lacks, and can choose the wrong order.", "r²SCAN's large moments on Cr made several metals' volumes over 5% too large in our tests."], "structure": {"cell": {"a": 3.716, "c": 7.218}, "sites": [["Cr", "4d", 0, 0.5, 0.25], ["Ni", "2a", 0, 0, 0], ["Ru", "2b", 0, 0, 0.5]], "relaxed_in": "r²SCAN", "starting_structure": "a calculated one from the Alexandria database"}, "values": {"sites": {"Ru": {"isomer_shift_mm_per_s": 0.12, "quadrupole_coupling_mm_per_s": 0.28, "Vzz_1e21_V_per_m2": 3.67, "asymmetry": 0, "Vzz_axis": "along c", "contact_hyperfine_field_T": null}}}, "ground_state": {"method": "r²SCAN", "program": "dft", "energy_above_hull_meV_per_atom": 83, "magnetic_order": "antiferromagnetic"}, "notes_on_the_results": {"notes": ["At Ru the calculation gives a contact hyperfine field of zero.", "By Löwdin's projections, Ru's d orbitals hold 7.41 electrons, and dxy + dx²−y² − (dxz + dyz)/2 − dz² is +0.09, with z along the axis of Vzz. These counts move charge from anions to cations, so they compare only between sites with like neighbours, and to about 0.03 electron. A positive imbalance makes Vzz more positive, but uneven p orbitals, which aren't counted, often outweigh it."]}, "run_times": {"this_property": ["r²SCAN single point with electric field gradients, 2 runs (8 atoms, spin-polarised): 23 s (1,728 k-points) and 37 s (3,872 k-points) on 16 vCPUs (Intel Xeon).", "r²SCAN single point (8 atoms, 968 k-points, spin-polarised): 56 s on 4 vCPUs (Intel Xeon).", "Together these used 20 vCPU-minutes."]}}